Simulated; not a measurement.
{"formula": "Na2Cd(SO4)2·2H2O", "space_group": "P2_1/c", "property": "elastic stiffness", "method": {"name": "r²SCAN, from the stresses under strains of about 1% with the atoms relaxed, at 0 K", "program": "dft", "known_error": "In our tests of r²SCAN on semiconductors and insulators without moments, the bulk modulus was typically 6% from the measured one (167 crystals), and the shear modulus 4%, mostly too high (57)."}, "notes": ["The constants are the independent ones, in Voigt's notation, with x along a and y in the plane of a and b.", "The first three moduli are a polycrystal's, as Hill's means of Reuss's and Voigt's bounds, and they give the sound speeds and the Debye temperature. The hydrostatic bulk modulus is a single crystal's, in the limit of zero pressure. The minimum conductivity is Cahill's estimate of what vibrations alone would carry in the same solid fully disordered, at high temperature, and isn't the crystal's.", "An elastically stable crystal can still have unstable vibrations.", "The remaining notes are on the crystal's structure and ground state.", "The gap in r²SCAN is typically 20 to 30% too narrow, by our tests."], "values": {"bulk_modulus_GPa": 42.4, "shear_modulus_GPa": 18.3, "young_modulus_GPa": 47.9, "poisson_ratio": 0.31, "elastically_stable": true, "elastic_constants_GPa": {"C11": 71.8, "C12": 32.2, "C13": 40.3, "C22": 58.9, "C23": 25.0, "C33": 63.0, "C44": 14.5, "C55": 31.9, "C66": 18.1, "C15": -8.0, "C25": 0.6, "C35": -2.6, "C46": -1.8}, "density_g_per_cm3": 3.16, "hydrostatic_bulk_modulus_GPa": 41.6, "bulk_modulus_bounds_GPa": [41.6, 43.2], "shear_modulus_bounds_GPa": [17.2, 19.3], "universal_anisotropy_index": 0.65, "bulk_over_shear_modulus": 2.32, "young_moduli_along_x_y_z_GPa": [39.2, 42.8, 39.3], "linear_compressibilities_along_x_y_z_per_TPa": [4.22, 10.9, 8.93], "longitudinal_sound_speed_km_per_s": 4.6, "transverse_sound_speed_km_per_s": 2.41, "mean_sound_speed_km_per_s": 2.69, "debye_temperature_K": 363, "minimum_lattice_thermal_conductivity_W_per_m_K": 1.1}, "structure": {"cell": {"a": 5.863, "b": 12.977, "c": 5.577, "beta": 106.54}, "sites": [["Na", "4e", 0.4155, 0.1163, 0.7312], ["Cd", "2a", 0, 0, 0], ["H", "4e", 0.0951, 0.2118, 0.9887], ["H", "4e", 0.3238, 0.163, 0.1727], ["S", "4e", 0.2392, 0.6178, 0.0826], ["O", "4e", 0.0036, 0.6659, 0.0244], ["O", "4e", 0.1973, 0.1502, 0.0159], ["O", "4e", 0.2477, 0.5408, 0.8855], ["O", "4e", 0.2922, 0.5615, 0.3265], ["O", "4e", 0.4296, 0.6942, 0.0948]], "relaxed_in": "r²SCAN", "starting_structure": "a measured one from the Crystallography Open Database"}, "ground_state": {"method": "r²SCAN", "program": "dft", "energy_above_hull_meV_per_atom": 0, "magnetic_order": "none"}, "run_times": {"this_property": ["r²SCAN relaxation in a fixed cell for the elastic constants, 9 runs (38 atoms, 60 k-points): from 14 s (2 steps) to 42 s (7 steps) on 16 vCPUs (AMD EPYC), summing to 5.0 min."]}}